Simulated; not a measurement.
{"formula": "SrPd5Ga2", "space_group": "Immm", "property": "relaxed structure and formation energy", "method": {"name": "r²SCAN", "program": "dft", "known_error": "On alloys and other crystals with few anions or none in our tests, it missed measured formation enthalpies by 0.05 eV per atom and volumes by 1.5% on average. Its competing phases and elements may have used any of our builds. Put on one zero, their energies agreed within 0.13 meV per atom in nine of ten, but about one magnetic run in fifty ended in another state."}, "notes": ["A learned potential took the relaxation's first steps, and DFT finished it. No distortion of lower symmetry was looked for, except any that an order of spins or orbitals brings, so the crystal may be unstable against one.", "The hull is built from a list of measured and predicted phases of these elements, in the same method. Most of those were relaxed by a learned potential and then loosely by DFT, which in a few left the potential's cell as it was.", "In our tests the cohesive energies of 22 transition metals missed by 0.4 eV per atom on average, and a compound carries its elements' errors in proportion.", "The states at the Fermi level are averaged over about 0.1 eV.", "A label such as Pd1 counts that element's sites, in the structure's order.", "The formation energy is relative to fcc Sr (ferromagnetic in r²SCAN, unlike the real metal; the moments lower that metal by about 8 meV per Sr atom), fcc Pd (ferromagnetic in r²SCAN, unlike the real metal; the moments lower that metal by about 10 meV per Pd atom) and α-Ga.", "Our list of phases has no other structure of this formula, so none was compared."], "values": {"formation_energy_eV_per_atom": -0.668, "energy_above_hull_meV_per_atom": 23, "cohesive_energy_eV_per_atom": 4.16, "band_gap_eV": 0.0, "states_at_fermi_level_per_eV_per_atom": 0.28, "unenhanced_sommerfeld_coefficient_mJ_per_K2_per_mol_of_atoms": 0.66, "density_g_per_cm3": 8.82, "volume_Å3_per_atom": 17.87, "magnetic_order": "none", "dimensions_of_bonding": 3, "is_polar": false, "nearest_neighbours_Å": {"Pd–Ga": 2.41, "Sr–Pd": 3.3}, "neighbours": {"Sr": "10 Pd (8 at 3.30 and 2 at 3.54 Å) and 4 Ga at 3.32 Å", "Pd1": "2 Ga at 2.41 Å (180° apart), 8 Pd at 2.84 Å and 2 Sr at 3.54 Å", "Pd2": "3 Ga (1 at 2.46 and 2 at 2.59 Å), 6 Pd at 2.75 to 3.00 Å and 2 Sr at 3.30 Å", "Ga": "7 Pd (1 at 2.41, 2 at 2.46 and 4 at 2.59 Å) and 2 Sr at 3.32 Å"}, "shortest_distances_of_other_pairs_Å": {"Sr–Sr": 3.99, "Ga–Ga": 3.99}, "lowest_mixture_of_other_formulas": [{"formula": "Pd2Ga", "space_group": "Pnma", "share_of_atoms": 0.5, "formation_energy_eV_per_atom": -0.645, "structure_is_from": "the Materials Project"}, {"formula": "Sr3Pd7Ga2", "space_group": "R-3m", "share_of_atoms": 0.5, "formation_energy_eV_per_atom": -0.737, "structure_is_by_analogy": true}], "energy_above_that_mixture_meV_per_atom": 23}, "structure": {"cell": {"a": 3.986, "b": 7.079, "c": 10.135}, "sites": [["Sr", "2a", 0, 0, 0], ["Pd", "2d", 0.5, 0, 0.5], ["Pd", "8l", 0, 0.1943, 0.3535], ["Ga", "4j", 0.5, 0, 0.2617]], "relaxed_in": "r²SCAN", "before_relaxation": {"source": "a calculated one from the Alexandria database", "space_group": "Immm", "cell": {"a": 3.994, "b": 7.198, "c": 10.212}, "sites": [["Sr", "2a", 0, 0, 0], ["Pd", "2d", 0.5, 0, 0.5], ["Pd", "8l", 0, 0.1945, 0.3538], ["Ga", "4j", 0.5, 0, 0.2604]]}}, "notes_on_the_results": {"notes": ["The relaxed crystal is itself among the listed phases, one from Alexandria.", "No lower state came from starting with parallel spins."]}, "run_times": {"relaxation_and_ground_state": ["The learned potential PET-MAD, first guess at the structure, which DFT may not use (8 atoms): 17 s on 4 vCPUs (AMD EPYC).", "r²SCAN single point, 5 runs (8 atoms): from 11 s (72 k-points, spin-polarised) to 24 s (640 k-points) on 4 vCPUs (AMD EPYC), summing to 82 s.", "r²SCAN relaxation (8 atoms, 288 k-points, 6 steps): 5 s on 16 vCPUs (AMD EPYC).", "r²SCAN single point with band energies (8 atoms, 320 k-points, bands at 268 k-points): 12 s on 16 vCPUs (AMD EPYC).", "Together these used 11 vCPU-minutes."]}}